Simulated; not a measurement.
{"formula": "Ag2HgSiS4", "space_group": "I-42m", "property": "self-trapping of a carrier as a small polaron", "of": {"carrier": "electron"}, "method": {"name": "r²SCAN supercell at one k-point, searched from several distortions in PBEsol, with the carrier's self-interaction avoided by taking its energy from an orbital of the distorted, neutral cell and its forces from a run with a twentieth of it, and corrected for the cell's size", "program": "VASP 6.6.1, with our DFT code for the permittivities, and pydefect 0.10.1 for the correction", "known_error": "In 34 cases in oxides and halides, of which only three were free holes, it agreed with measurement on whether a carrier traps itself."}, "notes": ["A starting distortion around a single atom was calculated for Hg, and for no other element.", "The values leave out spin–orbit coupling.", "The remaining notes are on the crystal's structure and ground state.", "r²SCAN puts Cu's and Ag's filled d levels too high, so such a compound's gap is typically 0.6 to 1.1 eV too narrow, and can close."], "caution": "The crystal's structure or ground state is in some doubt; see the notes after the results.", "values": {"trapping_energy_eV": 0.0}, "structure": {"cell": {"a": 5.567, "c": 11.573}, "sites": [["Ag", "4d", 0, 0.5, 0.25], ["Hg", "2a", 0, 0, 0], ["Si", "2b", 0, 0, 0.5], ["S", "8i", 0.2155, 0.2155, 0.3873]], "relaxed_in": "r²SCAN", "starting_structure": "a calculated one, made by putting other elements into a structure from the Materials Project or the Crystallography Open Database and relaxing it with the learned potential PET-OMat"}, "ground_state": {"method": "r²SCAN", "program": "our DFT code", "energy_above_hull_meV_per_atom": 10, "magnetic_order": "none"}, "notes_on_the_results": {"notes": ["The supercell has 48 atoms, and its images lie 10.5 Å apart. In that cell, at one mean-value k-point, away from Γ, VASP relaxed one starting distortion with PBEsol, in which it never bound the electron, and then that one with r²SCAN. In r²SCAN, at that k-point, the undistorted cell's lowest empty orbital is 51% on S, 36% on Hg and 10% on Ag, counting only what lies within spheres about the atoms, which would miss much of it if it is s-like.", "No self-trapped electron was found. Held on a single Hg (one with 4 S neighbours), it costs 0.66 eV more than a free electron at the conduction-band bottom, and is on the verge of spreading out. So the trapping energy is given as 0. A large polaron, wider than the cell, isn't ruled out.", "The remaining notes are on the crystal's structure and ground state.", "The crystal lies 10 meV per atom above another structure of this formula, one built by analogy with a form of Cu₂HgSiS₄, in space group Pmn2_1."]}, "run_times": {"this_property": ["Our DFT code, r²SCAN DFPT Γ-point phonons, permittivity and Born charges with their ground state (8 atoms, 147 k-points, 8×8×8 k-mesh for the density and further k-points of its own for the field's response): 43 s on 16 vCPUs (AMD EPYC).", "Our DFT code, r²SCAN DFPT Γ-point phonons with their ground state (8 atoms, 600 k-points): 47 s on 16 vCPUs (AMD EPYC).", "pydefect, finite-size charge corrections: 4 s on 4 vCPUs (AMD EPYC)."]}}